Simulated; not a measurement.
{"formula": "SrPdZn11", "space_group": "C2/m", "property": "plasma frequency and Fermi velocity", "method": {"name": "r²SCAN", "program": "The DFT code and BoltzTraP2 26.3.1", "known_error": "In our tests on 28 metals, its plasma frequencies missed the measured ones by 13% in the median and were mostly too high, most of all in the magnets Fe and FeSn, at 1.7 and 2.6 times the measured."}, "notes": ["BoltzTraP2 interpolated the bands from 6280 irreducible k-points. The sums over the Fermi surface are at 300 K, without spin–orbit coupling. The plasma frequency is Drude's, unscreened. All electrons are taken to have one mean free path λ, which isn't calculated. Correlations that make electrons heavier are left out."], "structure": {"cell": {"a": 5.1, "b": 12.842, "c": 6.816, "beta": 111.48}, "sites": [["Sr", "2a", 0, 0, 0], ["Pd", "2c", 0, 0, 0.5], ["Zn", "2d", 0, 0.5, 0.5], ["Zn", "4e", 0.25, 0.25, 0], ["Zn", "8j", 0.1139, 0.3834, 0.2304], ["Zn", "8j", 0.1689, 0.177, 0.3585]], "relaxed_in": "r²SCAN", "starting_structure": "a calculated one from the Alexandria database"}, "values": {"plasma_frequency_eV": 5.5, "rms_fermi_velocity_1e5_m_per_s": 7.21, "resistivity_times_mean_free_path_1e-16_ohm_m2": 12.7, "lowest_plasma_frequency_eV": 4.81, "highest_plasma_frequency_eV": 6.39, "resistivity_times_mean_free_path_along_best_axis_1e-16_ohm_m2": 10.3, "resistivity_times_mean_free_path_along_worst_axis_1e-16_ohm_m2": 15.1}, "ground_state": {"method": "r²SCAN", "program": "dft", "energy_above_hull_meV_per_atom": 68, "magnetic_order": "none"}, "notes_on_the_results": {"notes": ["The plasma frequency is 6.39 eV at 2° from a, 5.18 at 2° from the normal to the ab plane and 4.81 along b, with a root mean square of 5.50. On their own k-mesh, these sums have 0.36 states per eV and atom at the Fermi level.", "The resistivity times λ is 10.3 × 10⁻¹⁶ Ω m² along a, 13.9 normal to the ab plane and 15.1 along b, with a harmonic mean of 12.7."]}, "run_times": {"this_property": ["r²SCAN single point with band energies, 13 runs (13 atoms, 240 k-points): from 21 s (bands at 320 k-points) to 53 s (bands at 1,570 k-points) on 16 vCPUs (AMD EPYC), summing to 7.5 min.", "BoltzTraP2, band interpolation and Boltzmann transport, 4 runs (13 atoms, 7 bands): from 10 s (114 irreducible k-points) to 35 s (2,215 irreducible k-points) on 4 vCPUs (AMD EPYC), summing to 72 s.", "BoltzTraP2, band interpolation and Boltzmann transport (13 atoms, 7 bands, 6,280 irreducible k-points): 1.9 min on 32 vCPUs (AMD EPYC).", "Together these used 3.1 vCPU-hours."]}}